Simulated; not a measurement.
{"formula": "Cs3V2Br9", "space_group": "P6_3/mmc", "property": "Bader charges", "method": {"name": "r²SCAN+U+rVV10 (U = 1 eV on V), with Bader's analysis of the density", "program": "our DFT code", "known_error": "In our tests on over 100 crystals, our DFT code's and VASP's mean charges of an element differed by 0.01 e in the median, and by about 0.3 e at most, in perchlorates, where our DFT code's match a calculation with all the electrons."}, "notes": ["A Bader charge is not an oxidation state: in a salt it's usually smaller, and in an alloy it also counts how the atoms share the space.", "Our own script averages the atoms' charges, and gives any maximum of the density on a bond between two like atoms of a non-metal or metalloid to those atoms.", "The remaining notes are on the crystal's structure and ground state.", "In our tests on five chlorides and bromides, the gap in r²SCAN with a U was up to 1.5 eV too narrow.", "r²SCAN+U+rVV10 can choose the wrong magnetic order, or give one to a crystal that really has none."], "caution": "The crystal's structure or ground state is in some doubt; see the notes after the results.", "structure": {"cell": {"a": 7.525, "c": 18.605}, "sites": [["Cs", "2b", 0, 0, 0.25], ["Cs", "4f", "1/3", "2/3", 0.0784], ["V", "4f", "1/3", "2/3", 0.6571], ["Br", "6h", 0.511, 0.022, 0.25], ["Br", "12k", 0.1718, 0.3436, 0.5882]], "relaxed_in": "r²SCAN+U+rVV10 (U = 1 eV on V)", "starting_structure": "a guess, made by putting other elements into another crystal's structure, and relaxing or resizing it with learned potentials"}, "values": {"mean_charges_e": {"Cs": 0.85, "V": 1.62, "Br": -0.65}, "mean_basin_volumes_Å3": {"Cs": 36.9, "V": 10.3, "Br": 36.0}}, "ground_state": {"method": "r²SCAN+U+rVV10", "program": "our DFT code", "energy_above_hull_meV_per_atom": 0, "magnetic_order": "ferromagnetic", "kind_of_order_is_decided_in_this_method": false}, "notes_on_the_results": {"notes": ["The remaining notes are on the crystal's structure and ground state.", "The magnetic order is undecided, since the lowest states are too close to rank with confidence.", "The gap depends on the order: in r²SCAN+U+rVV10 and on the same k-points, another state, with opposed spins and no net moment, has a gap that is 0.17 eV wider."]}, "run_times": {"this_property": ["Our DFT code, r²SCAN+U+rVV10 single point with Bader charges (28 atoms, 72 k-points, spin-polarised): 29 s on 16 vCPUs (AMD EPYC)."]}}